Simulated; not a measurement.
{"formula": "CoIn3", "space_group": "Pnma", "property": "relaxed structure and formation energy", "method": {"name": "r²SCAN", "program": "dft", "known_error": "On magnetic metals in our tests, it missed measured formation enthalpies by 0.08 eV per atom and volumes by 2% on average. Its competing phases and elements may have used any of our builds. Put on one zero, their energies agreed within 0.13 meV per atom in nine of ten, but about one magnetic run in fifty ended in another state."}, "notes": ["A learned potential took the relaxation's first steps, and DFT finished it. No distortion of lower symmetry was looked for, except any that an order of spins or orbitals brings, so the crystal may be unstable against one.", "The hull is built from a list of measured and predicted phases of these elements, in the same method. Most of those were relaxed by a learned potential and then loosely by DFT, which in a few left the potential's cell as it was.", "In our tests the cohesive energies of 22 transition metals missed by 0.4 eV per atom on average, and a compound carries its elements' errors in proportion.", "The states at the Fermi level are averaged over about 0.1 eV.", "A label such as In1 counts that element's sites, in the structure's order.", "r²SCAN puts the magnetic metals Cr, Fe and Co too low in energy beside many of their compounds, so one that has been made can seem unstable, most of all where that element is among its competing phases. In our tests, the formation energies of CoSb, Co₂P, Zr₂Co, HfCo₂, FeGe, FeSi and Cr₃Si lay about 0.1 to 0.2 eV per atom above measured ones, but those of Pt's alloys with Cr or Fe (CrPt₃, FePt, FePt₃ and Fe₃Pt) lay about as far below.", "r²SCAN can give a metal moments that are too large, or that the real one lacks, and can choose the wrong order."], "values": {"formation_energy_eV_per_atom": 0.053, "energy_above_hull_meV_per_atom": 65, "cohesive_energy_eV_per_atom": 2.93, "band_gap_eV": 0.0, "states_at_fermi_level_per_eV_per_atom": 0.42, "unenhanced_sommerfeld_coefficient_mJ_per_K2_per_mol_of_atoms": 0.98, "density_g_per_cm3": 8.46, "volume_Å3_per_atom": 19.78, "magnetic_order": "antiferromagnetic", "kind_of_order_is_decided_in_this_method": true, "net_moment_μB_per_formula_unit": 0.0, "dimensions_of_bonding": 3, "is_polar": false, "nearest_neighbours_Å": {"Co–In": 2.67}, "neighbours": {"Co": "9 In at 2.67 to 3.05 Å", "In1": "3 Co (1 at 2.69, 1 at 2.74 and 1 at 3.05 Å) and 8 In at 3.14 to 3.40 Å", "In2": "3 Co (1 at 2.67, 1 at 2.70 and 1 at 2.76 Å) and 8 In at 2.99 to 3.40 Å"}, "lowest_mixture_of_other_formulas": [{"formula": "In", "share_of_atoms": 0.75}, {"formula": "Co", "share_of_atoms": 0.25}]}, "measured": ["Measured on In3Co (P42/mnm): volume 20.70 Å³/atom (diffraction).", "Measured on In3Co (P42/mnm): volume 20.68 Å³/atom (diffraction)."], "structure": {"cell": {"a": 7.222, "b": 8.128, "c": 5.392}, "sites": [["Co", "4c", 0.1372, 0.25, 0.0623], ["In", "4c", 0.4917, 0.25, 0.9062], ["In", "8d", 0.17, 0.5539, 0.8634]], "relaxed_in": "r²SCAN", "before_relaxation": {"source": "a calculated one from the Alexandria database", "space_group": "Pnma", "cell": {"a": 7.302, "b": 8.156, "c": 5.416}, "sites": [["Co", "4c", 0.1327, 0.25, 0.0609], ["In", "4c", 0.4811, 0.25, 0.8977], ["In", "8d", 0.1711, 0.5562, 0.8642]]}}, "notes_on_the_results": {"notes": ["The formation energy is relative to ferromagnetic fcc Co (lower in r²SCAN than its usual form) and tetragonal In.", "The crystal lies 65 meV per atom above another structure of this formula, a measured one (COD 1536086) in space group P4_2/mnm. That structure has a formation energy of −0.011 eV per atom and 20.5 Å³ per atom, and is listed with 16 atoms in its primitive cell. On its own mesh of k-points, that structure's gap is zero in r²SCAN.", "The relaxed crystal is itself among the listed phases, one built by analogy with a form of IrIn₃."]}, "run_times": {"relaxation_and_ground_state": ["The learned potential PET-OMat, first guess at the structure, which DFT may not use (16 atoms): 9 s on 4 vCPUs (AMD EPYC).", "r²SCAN single point, 3 runs (16 atoms): from 18 s (120 k-points, light settings) to 43 s (36 k-points, spin-polarised) on 4 vCPUs (Intel Xeon), summing to 88 s.", "r²SCAN single point, 18 runs (spin-polarised): from 13 s (16 atoms, 120 k-points, light settings) to 66 s (32 atoms, 4×4×4 k-mesh, light settings) on 16 vCPUs (Intel Xeon), summing to 11 min.", "r²SCAN relaxation, 3 runs (16 atoms, 120 k-points, spin-polarised): from 44 s (7 steps) to 91 s (8 steps) on 16 vCPUs (Intel Xeon), summing to 3.0 min.", "r²SCAN single point with band energies (16 atoms, 280 k-points, bands at 145 k-points, spin-polarised): 2.5 min on 16 vCPUs (Intel Xeon).", "Together these used 4.5 vCPU-hours."]}}